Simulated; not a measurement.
{"formula": "Ag2ZrF6", "space_group": "C2/c", "property": "relaxed structure and formation energy", "method": {"name": "r²SCAN", "program": "dft", "known_error": "On oxides and halides in our tests, it missed measured formation enthalpies by 0.07 eV per atom and volumes by 1% on average. Its competing phases and elements may have used any of our builds. Put on one zero, their energies agreed within 0.13 meV per atom in nine of ten, but about one magnetic run in fifty ended in another state."}, "notes": ["A learned potential took the relaxation's first steps, and DFT finished it. No distortion of lower symmetry was looked for, except any that an order of spins or orbitals brings, so the crystal may be unstable against one.", "The hull is built from a list of measured and predicted phases of these elements, in the same method. Most of those were relaxed by a learned potential and then loosely by DFT, which in a few left the potential's cell as it was.", "In our tests the cohesive energies of 22 transition metals missed by 0.4 eV per atom on average, and a compound carries its elements' errors in proportion.", "A label such as F1 counts that element's sites, in the structure's order.", "The formation energy is relative to fcc Ag, ω-Zr (lower in r²SCAN than its usual form) and F₂ molecules.", "r²SCAN puts Cu's and Ag's filled d levels too high, so such a compound's gap is typically 1 to 2 eV too narrow, and can close."], "structure": {"cell": {"a": 6.363, "b": 10.996, "c": 6.768, "beta": 94.29}, "sites": [["Ag", "8f", 0.0105, 0.1618, 0.0085], ["Zr", "4e", 0, 0.5489, 0.25], ["F", "8f", 0.0436, 0.3969, 0.0535], ["F", "8f", 0.1964, 0.2995, 0.7255], ["F", "8f", 0.1986, 0.0118, 0.6766]], "relaxed_in": "r²SCAN", "before_relaxation": {"source": "a guess, made by putting other elements into another crystal's structure, and relaxing or resizing it with learned potentials", "space_group": "C2/c", "cell": {"a": 6.352, "b": 10.838, "c": 6.78, "beta": 91.73}, "sites": [["Ag", "8f", 0.0187, 0.1577, 0.0051], ["Zr", "4e", 0, 0.5489, 0.25], ["F", "8f", 0.0466, 0.3958, 0.0509], ["F", "8f", 0.1978, 0.2992, 0.7167], ["F", "8f", 0.1996, 0.0147, 0.6872]]}}, "values": {"formation_energy_eV_per_atom": -2.797, "energy_above_hull_meV_per_atom": 0, "cohesive_energy_eV_per_atom": 4.65, "band_gap_eV": 2.72, "gap_is_direct": false, "least_direct_gap_eV": 2.78, "density_g_per_cm3": 5.92, "volume_Å3_per_atom": 13.12, "magnetic_order": "none", "dimensions_of_bonding": 3, "is_polar": false, "nearest_neighbours_Å": {"Zr–F": 2.06, "Ag–F": 2.41}, "neighbours": {"Ag": "7 F at 2.41 to 2.77 Å [1 more F at 2.97 Å]", "Zr": "8 F at 2.06 to 2.17 Å [ZrF₈ square antiprism]", "F1": "2 Zr at 2.14 and 2.17 Å (111° apart) and 1 Ag at 2.61 Å", "F2": "1 Zr at 2.10 Å and 4 Ag at 2.49 to 2.77 Å", "F3": "1 Zr at 2.06 Å and 2 Ag at 2.41 and 2.48 Å"}, "shortest_distances_of_other_pairs_Å": {"Ag–Ag": 3.28, "Zr–Zr": 3.55, "Ag–Zr": 3.63}, "lowest_mixture_of_other_formulas": [{"formula": "Ag7Zr6F31", "space_group": "R-3", "share_of_atoms": 0.815, "formation_energy_eV_per_atom": -3.162, "structure_is_from": "the Materials Project"}, {"formula": "AgF", "space_group": "P6_3/mmc", "share_of_atoms": 0.185, "formation_energy_eV_per_atom": -1.159, "structure_is_from": "our own calculations"}], "energy_above_that_mixture_meV_per_atom": -6}, "notes_on_the_results": {"notes": ["Through its 7 F, Ag shares a face with 1 Zr, edges with 5 Ag and 1 Zr, and corners with 4 Ag and 3 Zr. Through its 8 F, Zr shares faces with 2 Ag, edges with 2 Ag and 2 Zr, and corners with 6 Ag.", "The AgF in the mixture lies 20 meV per atom below a measured form, which is in space group Fm-3m (COD 9008598).", "Learned potentials relaxed some other structures of this formula and put them higher, and DFT didn't calculate them, so one may still be lower. The nearest is in space group P4_2/mnm, and is estimated to lie about 50 meV per atom higher.", "The relaxed crystal is itself among the listed phases, one built by analogy with a form of K₂ZrF₆.", "No moments survive from a start with parallel spins.", "The band gap is indirect, from the zone-boundary point k = (0, 1, 0) to Γ. The least direct gap lies at Γ. Here k is in the reciprocal axes of the conventional cell."]}, "run_times": {"relaxation_and_ground_state": ["The learned potential PET-MAD, first guess at the structure, which DFT may not use (18 atoms): 17 s on 4 vCPUs (AMD EPYC).", "r²SCAN single point (18 atoms, 45 k-points, spin-polarised): 15 s on 4 vCPUs (AMD EPYC).", "r²SCAN single point (18 atoms, 180 k-points): 7 s on 16 vCPUs (AMD EPYC).", "r²SCAN relaxation (18 atoms, 45 k-points, 7 steps): 9 s on 16 vCPUs (AMD EPYC).", "r²SCAN single point with band energies (18 atoms, 45 k-points, bands at 100 k-points): 11 s on 16 vCPUs (AMD EPYC).", "r²SCAN single point with band energies (18 atoms, 45 k-points, bands at 30 k-points): 13 s on 4 vCPUs (AMD EPYC).", "Together these used 10 vCPU-minutes."]}}